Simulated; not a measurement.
{"formula": "Fe2CoPdPt4", "space_group": "P4mm", "property": "orbital make-up of the electronic states", "method": {"name": "r²SCAN, with Löwdin's projections of the states", "program": "our DFT code", "known_error": "In our tests on 61 crystals, our DFT code and VASP agreed within 0.05 eV on a centre and 1 point on a share nine times in ten, but another choice of orbitals often changes a share by 10 to 60% of itself, and typically moves a centre by 0.1 eV, or by 0.3 for an early metal's d and 0.7 for a metal's p."}, "notes": ["Our DFT code projects the states on free atoms' orbitals, made orthogonal by Löwdin's method, and our own script averages over energy, so counts and shares are approximate.", "A shell's centre is the mean energy of the middle 80% of its filled states, over all its element's atoms, and its marks are the means around their 10% and 90% points. Its count includes its share of the bonds, so a formally empty shell has one too.", "Energies are from the Fermi level, and states are counted down to −12 eV. A shell may have gaps between its marks, so its centre is a mean and needn't be a level. Weight in a distant band can pull a mark far out, and the centre too.", "Densities of states are of both spins, and are converged to about 5%, except beside narrow peaks and in dips. Those at the Fermi level are averaged over about 0.1 eV, so beside a steep edge they take in its tail.", "The rest of the states lies in shells that aren't named, such as most elements' outer s, or in no orbital, as between the atoms. Most metals' empty p shells aren't projected on, so their neighbours' counts and shares take in part of that weight.", "These states are calculated without spin–orbit coupling, which would split Pt 5d.", "The remaining notes are on the crystal's structure and ground state.", "r²SCAN puts the magnetic metals Cr, Fe and Co too low in energy beside many of their compounds, so one that has been made can seem unstable, most of all where that element is among its competing phases.", "r²SCAN can give a metal moments that are too large, or that the real one lacks, and can choose the wrong order."], "caution": "The crystal's structure or ground state is in some doubt; see the notes after the results.", "values": {"filled_shells": {"Fe 3d": {"electrons_per_atom": 6.5, "centre_eV": -3.35, "lower_mark_eV": -5.6, "upper_mark_eV": -0.7}, "Co 3d": {"electrons_per_atom": 7.6, "centre_eV": -2.78, "lower_mark_eV": -5.2, "upper_mark_eV": -0.6}, "Pd 4d": {"electrons_per_atom": 9.3, "centre_eV": -2.61, "lower_mark_eV": -5.1, "upper_mark_eV": -0.6}, "Pt 5d": {"electrons_per_atom": 9.0, "centre_eV": -3.61, "lower_mark_eV": -5.9, "upper_mark_eV": -1.1}}, "states_at_the_fermi_level_per_eV_per_atom": 0.74, "mean_states_per_eV_per_atom_in_ranges_from_the_fermi_level": {"−1.5 to 0 eV": 1.16, "−0.3 to 0 eV": 0.81, "0 to 0.3 eV": 0.64, "0 to 1.5 eV": 0.75}, "shares_at_the_fermi_level_percent": {"Fe 3d": 27, "Pt 5d": 25, "Co 3d": 23, "Pd 4d": 11, "the rest": 14}, "states_at_the_fermi_level_per_eV_per_atom_of_its_element": {"Fe 3d": 0.81, "Co 3d": 1.34, "Pd 4d": 0.63, "Pt 5d": 0.37}}, "structure": {"cell": {"a": 2.724, "c": 15.159}, "sites": [["Fe", "1a", 0, 0, 0], ["Fe", "1a", 0, 0, 0.2468], ["Co", "1a", 0, 0, 0.4913], ["Pd", "1a", 0, 0, 0.7438], ["Pt", "1b", 0.5, 0.5, 0.1238], ["Pt", "1b", 0.5, 0.5, 0.3699], ["Pt", "1b", 0.5, 0.5, 0.6078], ["Pt", "1b", 0.5, 0.5, 0.8806]], "relaxed_in": "r²SCAN", "starting_structure": "a calculated one, made by putting other elements into a structure from the Materials Project or the Crystallography Open Database and relaxing it with the learned potential PET-OMat"}, "ground_state": {"method": "r²SCAN", "program": "our DFT code", "energy_above_hull_meV_per_atom": 37, "magnetic_order": "ferromagnetic", "kind_of_order_is_decided_in_this_method": false}, "notes_on_the_results": {"notes": ["Within 1.5 eV of the Fermi level the density of states, per eV and atom and averaged over about 0.1 eV, is highest (1.40) at −1.30 eV. Within 1.5 eV of the Fermi level it is lowest (0.54) at +0.45 eV.", "The remaining notes are on the crystal's structure and ground state.", "The magnetic order is undecided, since the lowest states are too close to rank with confidence."]}, "run_times": {"this_property": ["Our DFT code, r²SCAN single point with density of states (8 atoms, 507 k-points, 2,880-point k-mesh for the density of states, spin-polarised): 74 s on 16 vCPUs (AMD EPYC)."]}}